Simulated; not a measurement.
{"material": "amorphous Si₆₀Bi₂₅Hf₁₅ oxide", "nominal_atomic_percent": {"Bi": 8.7, "Hf": 5.22, "O": 65.22, "Si": 20.87}, "how_its_cells_were_made": "The learned potential PET-MAD-S 1.6 cooled 6 melts of about 100 atoms (starting temperature 4000 to 4400 K) at 88 to 97 K/ps, with its pressure corrected to DFT's, to 45% of their starting temperature, and then to 300 K in a few ps. VASP, in r²SCAN+rVV10 without spin, then relaxed each glass's atoms and volume at 0 K. Springs kept the hot anions from pairing. So fast a quench leaves more disorder than a real glass has, and the composition may really crystallise or unmix.", "cell": "Number 1 of 6. One cell's values scatter about the glass's.", "atoms_in_the_cell": {"Bi": 8, "Hf": 5, "O": 64, "Si": 21}, "structure": {"method": "A learned potential's quench, last relaxed in r²SCAN+rVV10 by our DFT code.", "cubic_cell_side_angstrom": 11.235, "positions_angstrom": {"Bi": [[8.25, 9.07, 7.53], [0.75, 5.88, 4.93], [0.88, 10.2, 5.08], [3.86, 7.83, 6.83], [9.6, 1.9, 10.99], [7.63, 6.9, 0.32], [3.94, 10.65, 10.25], [7.26, 0.28, 2.28]], "Hf": [[3.94, 5.15, 4.31], [10.82, 7.58, 1.66], [1.95, 2.24, 3.51], [5.17, 9.03, 1.97], [5.62, 10.86, 5.4]], "O": [[7.33, 5.04, 1.17], [8.6, 10.42, 3.44], [1.6, 4.25, 1.52], [3.04, 6.34, 3.01], [7.61, 5.7, 3.78], [4.08, 1.47, 10.37], [2.71, 0.19, 3.54], [1.96, 4.26, 4.32], [4.68, 1.17, 6.3], [0.94, 5.57, 10.61], [2.64, 7.6, 9.61], [6.38, 3.34, 7.98], [4.35, 3.86, 6.27], [4.27, 10.92, 1.21], [0.32, 2.73, 7.83], [11.16, 0.55, 10.8], [6.74, 1.19, 4.41], [7.7, 8.17, 4.81], [1.8, 10.54, 0.95], [6.2, 7.53, 2.7], [3.81, 3.5, 8.72], [0.03, 7.36, 8.98], [5.9, 10.56, 9.68], [7.92, 0.47, 11.06], [1.96, 7.51, 0.94], [1.07, 9.68, 9.78], [2.31, 1.3, 8.5], [0.5, 0.25, 6.75], [3.87, 2.71, 4.14], [5.81, 10.23, 3.44], [2.77, 6.35, 5.71], [9.3, 7.99, 2.77], [10.34, 3.77, 0.65], [7.2, 6.05, 9.74], [3.38, 5.5, 11.14], [4.47, 7.97, 0.26], [7.54, 3.2, 2.98], [9.04, 3.19, 7.56], [6.79, 9.64, 0.76], [10.91, 5.66, 2.51], [9.89, 6.62, 11.14], [0.92, 8.05, 3.16], [2.22, 2.08, 5.98], [2.01, 3.19, 10.42], [11.18, 3.05, 3.04], [2.46, 1.74, 1.68], [5.34, 4.67, 2.99], [9.52, 1.29, 1.92], [10.87, 4.81, 6.37], [1.78, 8.64, 7.38], [0.27, 0.81, 3.87], [8.21, 9.38, 9.67], [4.17, 9.55, 5.72], [10.3, 4.88, 8.98], [3.37, 8.92, 2.78], [7.32, 3.5, 5.58], [10.16, 9.19, 5.09], [5.18, 5.65, 8.06], [5.39, 6.58, 5.06], [7.69, 5.48, 7.24], [10.77, 9.29, 0.67], [7.0, 10.44, 6.68], [6.57, 7.82, 7.77], [9.24, 2.0, 4.52]], "Si": [[7.69, 2.47, 4.43], [4.95, 4.08, 7.8], [7.24, 10.34, 10.55], [8.95, 8.97, 4.02], [3.16, 7.12, 11.08], [6.7, 7.0, 4.16], [2.04, 4.57, 11.23], [2.38, 7.71, 2.55], [11.23, 4.23, 1.86], [3.84, 2.37, 5.72], [3.05, 2.34, 9.54], [6.92, 4.68, 2.69], [1.27, 1.55, 7.26], [10.25, 1.68, 3.3], [10.49, 3.94, 7.65], [2.83, 0.16, 1.9], [1.33, 8.35, 8.9], [10.83, 6.08, 9.9], [6.69, 6.3, 8.25], [7.66, 3.86, 7.11], [0.5, 10.35, 11.18]]}}, "density": {"method": "The volume that VASP's r²SCAN+rVV10 gave after the learned potential's quench.", "known_error": "It was 4% from the measured density (root mean square) in 45 oxide glasses and dense films.", "g_per_cm3": 4.89}, "thermal_conductivity": {"method": "Calculated by the harmonic theory of Allen and Feldman, in r²SCAN+rVV10 without spin, by our plane-wave PAW DFT code. That relaxed the cell's atoms again at its volume, to 0.003 eV/Å, and found its force constants by perturbation theory, at 500 eV and Γ. They were interpolated to 4×4×4 wavevectors, with the long-ranged forces of the Born charges. A mode's diffusivity sums its couplings to the others by the heat flux, and we gave that sum's delta function a Gaussian's standard deviation of 1.3 meV, which is four spacings of the lower half of the modes. The modes have Bose–Einstein statistics, and the structure is frozen at every temperature. Anharmonicity, the long free paths of sound waves, any electrons' heat and a film's interfaces are left out.", "known_error": "It usually reads low, and it failed its check on films. For about 55 bulk oxide glasses at room temperature, it gave a median 0.8 of the measured value, and 0.65 to 1.1 for eight in ten. About a quarter of those were measured as diffusivities, which we multiplied by our own heat capacities. For 19 oxide and nitride films the median was 0.8 too, but that range was 0.5 to 1.6, and it predicted the changes between one laboratory's films no better than assuming none. In–Zn and In–Ga–Zn oxides read 0.45 to 0.75, and no oxide of Hf or Zr could be checked. Other temperatures are nearly unchecked, and the cold values can be much lower still, as Si₃N₄'s was at 100 K.", "at_300_k_w_per_m_k": 0.513, "along_x_y_and_z_at_300_k_w_per_m_k": [0.526, 0.531, 0.48], "by_temperature_w_per_m_k": {"100 K": 0.278, "150 K": 0.368, "200 K": 0.431, "250 K": 0.477, "300 K": 0.513, "400 K": 0.563, "500 K": 0.595, "600 K": 0.617}}, "dielectric_response": {"method": "Perturbation theory in r²SCAN+rVV10 by our DFT code, on a shifted 2×2×2 mesh, with the ions' part from the harmonic modes at Γ. One soft mode can dominate that part in a cell.", "known_error": "These weren't themselves checked against measurements. In 356 oxide cells both constants were a median 2% above those of a method in VASP, whose static constant erred by about 25% against measured oxides. That one was 1.6 to 1.8 times too high for five of nine films with much La or Zr, and only 0.4 to 0.6 of the four highest measured constants, those of Nb₂O₅, SrTa₂O₆, LaLuO₃ and a bismuth borate.", "electronic_dielectric_constant": 3.05, "static_dielectric_constant": 8.27, "mean_born_charges_e": {"Bi": 3.63, "Hf": 4.55, "O": -1.93, "Si": 3.41}}, "run_times": ["r²SCAN+rVV10 relaxation, perturbation theory with a field and Allen–Feldman sums in our DFT code (98 atoms): 480 s on 16 vCPUs (AMD EPYC)."]}